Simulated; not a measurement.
{"formula": "Y2CoC4", "space_group": "Ibam", "property": "magnetocrystalline anisotropy and orbital moments", "method": {"name": "r²SCAN with spin–orbit coupling, in the projected form, by second variation, summed by tetrahedra", "program": "dft", "known_error": "On 20 ferromagnetic metals in our tests, given their measured structures and orders, it had the measured easy direction for 16 and the anisotropy constant within a factor of two for 10, but another order can reverse its sign. r²SCAN has no unique form for spins that can tilt. On 60 random magnets with small cells, in the DFT code but with smearing, older PAW data and coarser k-meshes, the spin–orbit part in its multicollinear form, which we trust less, differed from the projected form's by a median of 21%, and had the other sign for 6. In the projected form, second variation came within 10% of self-consistent runs for 56 of the 58 of those that had both."}, "notes": ["The anisotropy is for 0 K, and includes the dipolar energy. We haven't tested the orbital moments against measurements.", "The remaining notes are on the crystal's structure and ground state.", "r²SCAN puts the magnetic metals Cr, Fe and Co too low in energy beside many of their compounds, so one that has been made can seem unstable, most of all where that element is among its competing phases.", "r²SCAN can give a metal moments that are too large, or that the real one lacks, and can choose the wrong order."], "structure": {"cell": {"a": 7.432, "b": 9.656, "c": 5.033}, "sites": [["Y", "8j", 0.1606, 0.3556, 0], ["Co", "4a", 0, 0, 0.25], ["C", "8j", 0.161, 0.6269, 0], ["C", "8j", 0.1678, 0.0795, 0]], "relaxed_in": "r²SCAN", "starting_structure": "a calculated one, made by putting other elements into a structure from the Materials Project or the Crystallography Open Database and relaxing it with the learned potential PET-OMat"}, "values": {"anisotropy_constant_MJ_per_m3": 0.08, "anisotropy_energy_meV_per_magnetic_atom": 0.045, "easy_axis": "c", "hard_axis": "a", "direction_is_clear_of_the_k_point_error": true, "spin_magnetisation_T": 0.1, "orbital_moments_μB": {"spins along c": {"Co": 0.021}, "spins along b": {"Co": 0.008}}}, "ground_state": {"method": "r²SCAN", "program": "dft", "energy_above_hull_meV_per_atom": 30, "magnetic_order": "ferromagnetic"}, "notes_on_the_results": {"notes": ["Spin–orbit coupling is added to the collinear state by second variation. In r²SCAN the spin moments within atomic spheres are Co 0.74 μB.", "The easiest direction is c. Spins along b cost 0.045 meV per magnetic atom more, and along a, the hardest, 0.220. The barrier between the first two is K = 0.080 MJ/m³, to within about 0.011 from the k-points and how they are summed.", "In meV per magnetic atom, the energy along b less that along c is made of +0.043 from spin–orbit coupling in second variation with smearing, −0.004 from removing the smearing and +0.006 from the dipolar fields between the atoms (without a sample's shape). Half the change in each element's spin–orbit energy is Y −0.001, Co +0.044, C +0.000. That splits what two elements cause together equally between them, and would add up to the first part if second order were exact.", "Orbital moments are means over a site's atoms, projected on orthogonalised (Löwdin) atomic orbitals, in second variation, and positive where parallel to the atom's spin.", "The anisotropy field 2|K|/M would be 1.98 T and the hardness 3.13, but no field, magnetic hardness or energy product is given as a value where μ₀M is under 0.2 T.", "The dipolar part is summed over the spin density of the run without spin–orbit coupling. It leaves out each atom's field on itself, taking an atom to be all the points that lie nearest to it. With touching spheres as the atoms, it would be +0.0053 meV per magnetic atom, in place of +0.0058.", "In its projected form, r²SCAN sees the spin density only along the direction that is being tested, so a tilt of the spins away from that direction has no exchange field.", "The finest k-mesh has 2,304 points. The directions' energies are summed on it by tetrahedra, which have no smearing but converge more slowly with the k-mesh. The density, the spin and orbital moments and the elements' shares have a Gaussian smearing of 0.1 eV. The PAW data and the cutoff, of 561 eV, are the defaults of the DFT code."]}, "run_times": {"this_property": ["r²SCAN single point (14 atoms, 288 k-points, spin-polarised): 78 s on 4 vCPUs (Intel Xeon).", "NumPy and SciPy, dipolar sum over the spin density: 16 s on 4 vCPUs (Intel Xeon).", "r²SCAN single point with force-theorem magnetic anisotropy, continued from the converged state (14 atoms, 288 k-points, 2,304-point k-mesh for the non-self-consistent bands, spin-polarised): 11 min on 4 vCPUs (Intel Xeon).", "Together these used 52 vCPU-minutes."]}}